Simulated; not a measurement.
{"formula": "Li2WO4", "space_group": "R-3", "property": "relaxed structure and ground state", "method": {"name": "BEEF-vdW", "program": "VASP 6.6.1", "in_general": "The crystal is relaxed with density functional theory in VASP, a plane-wave PAW code, using BEEF-vdW, a nonlocal van der Waals functional that was trained on molecules, solids and surfaces, with spin. DFT starts from a learned potential's guess (PET-MAD or PET-OMat) where that lies near the starting structure, and from the starting structure too where the guess goes far. A few collinear magnetic orders are tried wherever a moment survives, and the relaxation keeps the starting symmetry unless such an order lowers it. All this is at 0 K, for perfectly ordered crystals, without zero-point energy, spin–orbit coupling or a Hubbard U. VASP gives the energies, forces and stresses, and our own optimiser moves the atoms and the cell, with the stress corrected for the finite cutoff."}, "values": {"volume_Å3_per_atom": 14.26, "density_g_per_cm3": 4.35, "formation_energy_eV_per_atom": -2.349, "band_gap_eV": 5.14, "least_direct_gap_eV": 5.16, "magnetic_order": "none"}, "structure": {"cell": {"a": 14.594, "c": 9.743}, "sites": [["Li", "18f", 0.0168, 0.2102, 0.4146], ["Li", "18f", 0.0194, 0.2121, 0.0846], ["W", "18f", 0.016, 0.2118, 0.7499], ["O", "18f", 0.001, 0.3263, 0.749], ["O", "18f", 0.085, 0.2113, 0.9026], ["O", "18f", 0.0839, 0.2101, 0.5971], ["O", "18f", 0.0969, 0.2104, 0.2494]], "relaxed_in": "BEEF-vdW", "starting_structure": "a measured one from the Crystallography Open Database", "before_relaxation": {"space_group": "R-3", "cell": {"a": 14.361, "c": 9.602}, "sites": [["Li", "18f", 0.014, 0.205, 0.409], ["Li", "18f", 0.027, 0.214, 0.089], ["W", "18f", 0.0204, 0.2157, 0.7493], ["O", "18f", 0.001, 0.3285, 0.7498], ["O", "18f", 0.0909, 0.2147, 0.9007], ["O", "18f", 0.097, 0.2205, 0.5972], ["O", "18f", 0.0995, 0.2112, 0.25]]}}, "measured": ["Measured at an unlisted temperature: a = 14.361 Å and c = 9.602 Å (Zachariasen and Plettinger, Acta Crystallographica 14, 229, 1961; COD 2310515). The relaxed volume is 4.8% larger. In the measured cell, the relaxed fractional coordinates put every atom within 0.18 Å of its measured place."], "notes_on_the_results": {"notes": ["Relaxed Li₂WO₄: space group R-3, 42 atoms in the primitive cell, 14.26 Å³ per atom, 4.35 g/cm³", "Neighbours: Li1 and Li2 have 4 O at 1.97 to 2.03 Å [LiO₄ tetrahedron, angles 103 to 116°]. W has 4 O (2 at 1.79 and 2 at 1.80 Å) [WO₄ tetrahedron]. O1, O2, O3 and O4 have 1 W at 1.79 to 1.80 Å and 2 Li at 1.97 to 2.03 Å. The shortest Li–Li distance is 3.22 Å and Li–W 3.26 Å.", "Formation energy: −2.349 eV per atom, from bcc Li (space group Im-3m), bcc W (space group Im-3m) and O₂ molecules.", "Magnetism: no moments survive from a start with parallel spins.", "Band gap (BEEF-vdW): 5.14 eV, indirect, from Γ to a point near k = (0.13, 0.87, 0.07). The least direct gap is 5.16 eV, at a point near k = (0.05, 0.01, 0.26). Here k is in the reciprocal axes of the conventional cell."]}, "run_times": {"this_calculation": ["The learned potential PET-MAD, first guess at the structure, which DFT may not use (42 atoms): 15 s on 4 vCPUs (AMD EPYC).", "VASP, BEEF-vdW single point, 2 runs (42 atoms): 3.3 min (2×2×2 k-mesh, spin-polarised, light settings) and 5.5 min (32 k-points) on 32 vCPUs (AMD EPYC).", "The learned potential PET-OMat, finite-difference Hessian to precondition DFT's relaxation (42 atoms): 11 s on 4 vCPUs (Intel Xeon).", "VASP, BEEF-vdW relaxation (42 atoms, 2×2×2 k-mesh, 5 steps): 10 min on 32 vCPUs (AMD EPYC).", "VASP, BEEF-vdW single point with band energies (42 atoms, 3×3×3 k-mesh, bands at 118 k-points): 24 min on 32 vCPUs (AMD EPYC).", "Together these used 23 vCPU-hours."]}}